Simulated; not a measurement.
{"formula": "BaIrO3", "space_group": "R-3m", "property": "relaxed structure and formation energy", "method": {"name": "r²SCAN", "program": "Our DFT code, and our DFT code for spin–orbit coupling, in r²SCAN's locally collinear form", "known_error": "On oxides and halides in our tests, it missed measured formation enthalpies by 0.07 eV per atom and volumes by 1% on average. Its competing phases and elements may have used any of our builds. Put on one zero, their energies agreed within 0.13 meV per atom in nine of ten, but about one magnetic run in fifty ended in another state."}, "notes": ["A learned potential took the relaxation's first steps, and DFT finished it. No distortion of lower symmetry was looked for, except any that an order of spins or orbitals brings, so the crystal may be unstable against one.", "The values with spin–orbit coupling rest on a further run, with no atom moved and the spins started along c. All the others leave it out. In our tests on six compounds, our DFT code and VASP differed by 0.01 eV per atom on average in the coupling's effect on the formation energy.", "The hull is built from a list of measured and predicted phases of these elements, in the same method. Most of those were relaxed by a learned potential and then loosely by DFT, which in a few left the potential's cell as it was.", "In our tests the cohesive energies of 22 transition metals missed by 0.4 eV per atom on average, and a compound carries its elements' errors in proportion.", "The states at the Fermi level are averaged over about 0.1 eV.", "A label such as Ba1 counts that element's sites, in the structure's order.", "The formation energy is relative to bcc Ba, fcc Ir and O₂ molecules.", "Without a U, r²SCAN can turn an insulating oxide or halide with moments into a metal.", "r²SCAN can give a metal moments that are too large, or that the real one lacks, and can choose the wrong order."], "caution": "Some of these results are doubtful; see the notes after them.", "structure": {"cell": {"a": 5.782, "c": 21.794}, "sites": [["Ba", "3a", 0, 0, 0], ["Ba", "6c", 0, 0, 0.22], ["Ir", "3b", 0, 0, 0.5], ["Ir", "6c", 0, 0, 0.3846], ["O", "9e", 0.5, 0, 0], ["O", "18h", 0.1582, 0.8418, 0.5583]], "relaxed_in": "r²SCAN", "before_relaxation": {"source": "a calculated one from the Alexandria database", "space_group": "R-3m", "cell": {"a": 5.847, "c": 22.233}, "sites": [["Ba", "3a", 0, 0, 0], ["Ba", "6c", 0, 0, 0.2217], ["Ir", "3b", 0, 0, 0.5], ["Ir", "6c", 0, 0, 0.3844], ["O", "9e", 0.5, 0, 0], ["O", "18h", 0.1572, 0.8428, 0.5586]]}}, "values": {"formation_energy_eV_per_atom": -1.809, "energy_above_hull_meV_per_atom": 17, "cohesive_energy_eV_per_atom": 5.35, "band_gap_eV": 0.0, "states_at_fermi_level_per_eV_per_atom": 0.39, "unenhanced_sommerfeld_coefficient_mJ_per_K2_per_mol_of_atoms": 0.93, "density_g_per_cm3": 8.94, "volume_Å3_per_atom": 14.02, "magnetic_order": "antiferromagnetic", "kind_of_order_is_decided_in_this_method": false, "net_moment_μB_per_formula_unit": 0.0, "formation_energy_with_spin_orbit_eV_per_atom": -1.829, "band_gap_with_spin_orbit_eV": 0.0, "states_at_fermi_level_with_spin_orbit_per_eV_per_atom": 0.45, "dimensions_of_bonding": 3, "is_polar": false, "nearest_neighbours_Å": {"Ir–O": 2.01, "Ba–O": 2.89}, "neighbours": {"Ba1": "12 O (6 at 2.89 and 6 at 2.94 Å) [BaO₁₂ cuboctahedron]", "Ba2": "12 O (6 at 2.89, 3 at 2.98 and 3 at 3.00 Å) [BaO₁₂ anticuboctahedron]", "Ir1": "6 O at 2.03 Å and 2 Ir at 2.51 Å [IrO₆ octahedron, angles 85 to 95°]", "Ir2": "6 O at 2.01 Å and 1 Ir at 2.51 Å [IrO₆ octahedron, angles 86 to 92°]", "O1": "2 Ir at 2.01 Å (180° apart) and 4 Ba (2 at 2.89 and 2 at 2.98 Å)", "O2": "2 Ir at 2.01 and 2.03 Å (77° apart) and 4 Ba (2 at 2.89, 1 at 2.94 and 1 at 3.00 Å)"}, "shortest_distances_of_other_pairs_Å": {"Ba–Ir": 3.52}, "lowest_mixture_of_other_formulas": [{"formula": "Ba6Ir5O16", "space_group": "Cmce", "share_of_atoms": 0.9, "formation_energy_eV_per_atom": -1.919, "structure_is_by_analogy": true}, {"formula": "IrO2", "space_group": "P4_2/mnm", "share_of_atoms": 0.1, "formation_energy_eV_per_atom": -0.949, "structure_is_from": "the Materials Project"}], "energy_above_that_mixture_meV_per_atom": 13}, "measured": ["Measured on BaIrO3 (3C): Sommerfeld coefficient 1.37 mJ/(K²·mol of atoms) (low-temperature specific heat).", "Measured on BaIrO3 (5H, C2/m): density 9.08 g/cm³ (crystallographic density).", "Measured on BaIrO3 (9R, C2/m): density 8.84 g/cm³ (crystallographic density).", "Measured on BaIrO3 (9R, C2/m): optical gap 0.15 eV (single crystal, approximate, gap opening below the 180 K magnetic transition).", "Measured on BaIrO3 (9R, C2/m): saturation moment per atom 0.006 μB (single crystal, weak ferromagnetism, approximate, below Tc).", "Measured on BaIrO3 (Pm-3m): volume 13.79 Å³/atom (diffraction)."], "notes_on_the_results": {"notes": ["Through its 12 O, Ba1 shares faces with 8 Ba and 6 Ir, and corners with 6 Ba and 6 Ir. Through its 12 O, Ba2 shares faces with 7 Ba and 7 Ir, and corners with 9 Ba and 3 Ir. Through its 6 O, Ir1 shares faces with 6 Ba and 2 Ir, and corners with 6 Ba. Through its 6 O, Ir2 shares faces with 7 Ba and 1 Ir, and corners with 3 Ba and 3 Ir (Ir–O–Ir 180°).", "The crystal lies 17 meV per atom above another structure of this formula, one from our own calculations in space group Pnma. That structure has a formation energy of −1.826 eV per atom and 14.8 Å³ per atom, and is listed with 20 atoms in its primitive cell. On its own mesh of k-points, that structure's gap is zero in r²SCAN.", "Another structure of this formula, a measured one (COD 4124001) in space group C2/m, lies 6 meV per atom below the crystal.", "The magnetic order is undecided, since the lowest states are too close to rank with confidence.", "The Ir ions lie on a symmetry axis and, by a rough count from the net moment, may have their d level partly filled. Uniform strains that split it led to no clearly lower state, but no run started from a Jahn–Teller distortion that alternates from ion to ion. So r²SCAN could have missed a gap that needs such a distortion, or an order of the orbitals or charges.", "Spin–orbit coupling takes its largest spin moment from 0.26 to 0.10 μB.", "The run with the coupling was started afresh, and also from larger moments. The starts ended within 0.1 meV per atom of each other, and the first is given.", "With spin–orbit coupling, Ir's spin density can point many ways within each atom, and r²SCAN has no unique form for that. The run with it takes the locally collinear form, which follows the spin's direction at each point. The gap and Ir's spin can depend strongly on that choice, and on the code. The projected form, which is our DFT code's default and takes only the spin along one axis, tends to give narrower gaps, and the multicollinear form wider ones. None is known to be the most accurate. We haven't tested this form's energies or densities of states against another code."]}, "run_times": {"relaxation_and_ground_state": ["The learned potential PET-MAD, first guess at the structure, which DFT may not use (15 atoms): 14 s on 4 vCPUs (AMD EPYC).", "Our DFT code, r²SCAN single point, 7 runs (15 atoms): from 13 s (50 k-points, spin-polarised) to 35 s (196 k-points, spin-polarised, light settings) on 4 vCPUs (AMD EPYC), summing to 2.2 min.", "Our DFT code, r²SCAN single point, 16 runs (spin-polarised): from 9 s (15 atoms, 108 k-points, light settings) to 33 s (30 atoms, 392 k-points) on 16 vCPUs (AMD EPYC), summing to 4.3 min.", "Our DFT code, r²SCAN relaxation (15 atoms, 196 k-points, spin-polarised, 6 steps): 12 s on 16 vCPUs (AMD EPYC).", "Our DFT code, r²SCAN single point with band energies (30 atoms, 392 k-points, bands at 88 k-points, spin-polarised): 58 s on 16 vCPUs (AMD EPYC).", "Our DFT code, r²SCAN single point (30 atoms, 50 k-points, with the density of states on a finer mesh, spin-polarised): 94 s on 16 vCPUs (Intel Xeon).", "Our DFT code, r²SCAN+SOC single point, 2 runs (30 atoms, 50 k-points, with the density of states on a finer mesh): 8.9 to 9.1 min each on 16 vCPUs (Intel Xeon).", "Together these used 6.8 vCPU-hours."]}}